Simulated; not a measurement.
{"formula": "MnSnO3", "space_group": "C2/c", "property": "Bader charges", "method": {"name": "r²SCAN+U (U = 1.7 eV on Mn), with Bader's analysis of the density", "program": "our DFT code", "known_error": "In our tests on over 100 crystals, our DFT code's and VASP's mean charges of an element differed by 0.01 e in the median, and by about 0.3 e at most, in perchlorates, where our DFT code's match a calculation with all the electrons."}, "notes": ["Sites are numbered by element in the order of the structure's list, and are given only where an element's atoms differ by 0.05 e or more.", "A Bader charge is not an oxidation state: in a salt it's usually smaller, and in an alloy it also counts how the atoms share the space.", "Our own script averages the atoms' charges, and gives any maximum of the density on a bond between two like atoms of a non-metal or metalloid to those atoms.", "The values leave out spin–orbit coupling.", "The remaining notes are on the crystal's structure and ground state.", "In our tests on oxides of divalent Mn or Ni, the gap in r²SCAN with a U was mostly too narrow, by up to 1.8 eV.", "r²SCAN+U can choose the wrong magnetic order, or give one to a crystal that really has none."], "caution": "The crystal's structure or ground state is in some doubt; see the notes after the results.", "structure": {"cell": {"a": 10.387, "b": 9.242, "c": 5.554, "beta": 96.57}, "sites": [["Mn", "4e", 0, 0.112, 0.25], ["Mn", "4e", 0, 0.7099, 0.25], ["Sn", "8f", 0.2493, 0.4209, 0.0459], ["O", "8f", 0.1263, 0.064, 0.6249], ["O", "8f", 0.1275, 0.2395, 0.0669], ["O", "8f", 0.1461, 0.4364, 0.7123]], "relaxed_in": "r²SCAN+U (U = 1.7 eV on Mn)", "starting_structure": "a calculated one from the Alexandria database"}, "values": {"mean_charges_e": {"Mn": 1.54, "Sn": 2.52, "O": -1.35}, "charges_of_unlike_sites_e": {"O1": -1.38, "O2": -1.36, "O3": -1.32}, "mean_basin_volumes_Å3": {"Mn": 11.0, "Sn": 10.3, "O": 15.0}}, "ground_state": {"method": "r²SCAN+U", "program": "our DFT code", "energy_above_hull_meV_per_atom": 77, "magnetic_order": "antiferromagnetic"}, "notes_on_the_results": {"notes": ["The remaining notes are on the crystal's structure and ground state.", "Another structure of this formula, a measured one (COD 1004021) in space group R-3, lies 75 meV per atom below the crystal."]}, "run_times": {"this_property": ["Our DFT code, r²SCAN+U single point with Bader charges (20 atoms, 147 k-points, spin-polarised): 69 s on 16 vCPUs (Intel Xeon)."]}}